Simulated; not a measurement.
{"formula": "RbKIn2Cl4", "space_group": "P2/m", "property": "band gap", "method": {"name": "HSE06, without phonons or spin–orbit coupling, but for the values that name the coupling", "program": "dft", "known_error": "In our tests on 31 oxides and halides of Zn, Cd, Ga, In, Ge, Sn or Sb, HSE06's gap was nearly always narrower than the measured one, by 0.55 eV on average."}, "notes": ["Coordinates of k are in the reciprocal axes of the conventional cell."], "structure": {"cell": {"a": 7.833, "b": 4.492, "c": 7.789, "beta": 109.32}, "sites": [["Rb", "1a", 0, 0, 0], ["K", "1f", 0, 0.5, 0.5], ["In", "1e", 0.5, 0.5, 0], ["In", "1g", 0.5, 0, 0.5], ["Cl", "2m", 0.2455, 0, 0.7422], ["Cl", "2n", 0.2501, 0.5, 0.2567]], "relaxed_in": "r²SCAN+rVV10", "starting_structure": "a calculated one from the Alexandria database"}, "values": {"band_gap_eV": 3.55, "gap_type": "indirect", "valence_top_at": "zone-boundary point k = (0, 0.5, 0.5)", "conduction_bottom_at": "zone-boundary point k = (0.5, 0, 0)", "least_direct_gap_eV": 3.65, "least_direct_gap_at": "zone-boundary point k = (0.5, 0, 0)", "band_gap_with_spin_orbit_eV": 3.53}, "ground_state": {"method": "r²SCAN+rVV10", "program": "dft", "energy_above_hull_meV_per_atom": 100, "band_gap_eV": 2.96, "magnetic_order": "none"}, "notes_on_the_results": {"notes": ["The gap with spin–orbit coupling is HSE06's, less the 0.02 eV that the coupling takes from the gap in r²SCAN on this structure."]}, "run_times": {"this_property": ["HSE06 single point with band energies (8 atoms, 45 k-points, bands at 10 k-points): 10 s on 16 vCPUs (AMD EPYC).", "r²SCAN single point, 2 runs (8 atoms): 4 s (32 k-points) and 7 s (144 k-points) on 4 vCPUs (AMD EPYC).", "r²SCAN single point with band energies, 2 runs (8 atoms, 32 k-points): 10 s (bands at 19 k-points) and 15 s (bands at 96 k-points) on 4 vCPUs (Intel Xeon).", "r²SCAN+SOC single point with band energies (8 atoms, 32 k-points, with a search for the band edges over many further k-points): 4 s on 16 vCPUs (AMD EPYC).", "Together these used 6.1 vCPU-minutes.", "Of these, the runs added for a study of the band edges with spin–orbit coupling (methods run: r²SCAN, r²SCAN+SOC) used 3.5 vCPU-minutes.", "A calculation may also rest on runs that weren't added for it."]}}